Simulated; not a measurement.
{"formula": "Eu3Ga2", "space_group": "C2/c", "property": "relaxed structure and formation energy", "method": {"name": "r²SCAN", "program": "dft", "known_error": "On alloys and other crystals with few anions or none in our tests, it missed measured formation enthalpies by 0.05 eV per atom and volumes by 1.5% on average. Its competing phases and elements may have used one too. Put on one zero, their energies agreed within 0.13 meV per atom in nine of ten, but about one magnetic run in fifty ended in another state."}, "notes": ["A learned potential took the relaxation's first steps, and DFT finished it. No distortion of lower symmetry was looked for, except any that an order of spins or orbitals brings, so the crystal may be unstable against one.", "The hull is built from a list of measured and predicted phases of these elements, in the same method. Most of those were relaxed by a learned potential and then loosely by DFT, which in a few left the potential's cell as it was.", "The states at the Fermi level are averaged over about 0.1 eV.", "A label such as Eu1 counts that element's sites, in the structure's order.", "r²SCAN puts Eu's filled 4f levels too high, which narrows the gap of a compound of divalent Eu or closes it, and its volume can be 5% too small.", "r²SCAN can choose the wrong magnetic order in a metal."], "caution": "Some of these results are doubtful; see the notes after them.", "structure": {"cell": {"a": 8.487, "b": 8.438, "c": 8.414, "beta": 109.12}, "sites": [["Eu", "4e", 0, 0.1713, 0.25], ["Eu", "8f", 0.1981, 0.4619, 0.9656], ["Ga", "8f", 0.0944, 0.2062, 0.6607]], "relaxed_in": "r²SCAN", "before_relaxation": {"source": "a measured one from the Crystallography Open Database", "space_group": "C2/c", "cell": {"a": 8.68, "b": 8.491, "c": 8.658, "beta": 108.59}, "sites": [["Eu", "4e", 0, 0.1745, 0.25], ["Eu", "8f", 0.2052, 0.4602, 0.9704], ["Ga", "8f", 0.0933, 0.2114, 0.6597]]}}, "values": {"formation_energy_eV_per_atom": -0.479, "energy_above_hull_meV_per_atom": 0, "cohesive_energy_eV_per_atom": 2.92, "band_gap_eV": 0.0, "states_at_fermi_level_per_eV_per_atom": 0.84, "unenhanced_sommerfeld_coefficient_mJ_per_K2_per_mol_of_atoms": 1.99, "density_g_per_cm3": 6.95, "volume_Å3_per_atom": 28.47, "magnetic_order": "antiferromagnetic", "kind_of_order_is_decided_in_this_method": true, "net_moment_μB_per_formula_unit": 0.0, "dimensions_of_bonding": 3, "is_polar": false, "nearest_neighbours_Å": {"Ga–Ga": 2.53, "Eu–Ga": 3.12}, "neighbours": {"Eu1": "6 Ga (2 at 3.29 and 4 at 3.43 Å) and 6 Eu (2 at 3.38, 2 at 3.70 and 2 at 3.76 Å)", "Eu2": "6 Ga at 3.12 to 3.52 Å and 5 Eu at 3.38 to 3.76 Å", "Ga": "1 Ga at 2.53 Å and 9 Eu at 3.12 to 3.52 Å"}, "lowest_mixture_of_other_formulas": [{"formula": "Eu5Ga3", "space_group": "P4/ncc", "share_of_atoms": 0.8, "formation_energy_eV_per_atom": -0.434, "structure_is_by_analogy": true}, {"formula": "EuGa", "space_group": "I4/mmm", "share_of_atoms": 0.2, "formation_energy_eV_per_atom": -0.549, "structure_is_by_analogy": true}], "energy_above_that_mixture_meV_per_atom": -22}, "measured": ["Measured at an unlisted temperature: a = 8.680 Å, b = 8.491 Å, c = 8.658 Å and β = 108.59° (Zeitschrift für Kristallographie 190, 295, 1990; COD 8103655). The relaxed volume is 5.9% smaller. In the measured cell, the relaxed fractional coordinates put every atom within 0.07 Å of its measured place.", "Measured: volume 30.24 Å³/atom (diffraction)."], "notes_on_the_results": {"notes": ["Its volume ends 6% smaller than in the measured structure from which it began, which is beyond the usual error.", "The formation energy is relative to distorted bcc Eu (antiferromagnetic in r²SCAN) and α-Ga.", "The EuGa in the mixture lies 5 meV per atom below a measured form, which is in space group P-1 (COD 8103654).", "Learned potentials relaxed some other structures of this formula and put them higher, and DFT didn't calculate them, so one may still be lower.", "In its magnetic order, a distortion strains the crystal by up to 0.5% and shifts atoms by up to 0.02 Å, which is averaged out in the structure that is given."]}, "run_times": {"relaxation_and_ground_state": ["r²SCAN single point (10 atoms, 36 k-points, spin-polarised): 23 s on 4 vCPUs (AMD EPYC).", "r²SCAN single point, 27 runs (spin-polarised): from 12 s to 99 s (both of those: 10 atoms, 175 k-points, light settings) on 16 vCPUs (AMD EPYC), summing to 14 min.", "r²SCAN relaxation, 3 runs (spin-polarised): from 57 s (10 atoms, 144 k-points, 5 steps) to 68 s (20 atoms, 80 k-points, 6 steps) on 16 vCPUs (AMD EPYC), summing to 3.1 min.", "r²SCAN single point with band energies (20 atoms, 144 k-points, bands at 259 k-points, spin-polarised): 3.5 min on 16 vCPUs (AMD EPYC).", "Together these used 5.6 vCPU-hours."]}}